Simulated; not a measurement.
{"formula": "Ag5(AsO4)F2", "space_group": "Amm2", "property": "electronic permittivity and Born charges", "method": {"name": "HSE06 perturbation theory, with the ions held, on the structure from r²SCAN", "program": "dft", "known_error": "In our tests of HSE06 on 19 crystals without moments, the electronic permittivity was typically 2% from the measured one, and at worst 35% too low."}, "notes": ["The indices and the reflectance, at normal incidence, hold well below the gap and above the vibrations, and the polarisability is by Clausius and Mossotti's relation. A single permittivity is a mean over directions, and the single index and the reflectance follow from the mean electronic permittivity. The principal indices are listed lowest first, and the birefringence is their spread.", "Tensors have x along a and y in the plane of a and b, and a Born tensor is that of the atom at its site's listed position, with a row for each direction of the field. An element's sites are numbered in the structure's order.", "The structure's stability wasn't tested in HSE06.", "The remaining notes are on the crystal's structure and ground state.", "r²SCAN puts Cu's and Ag's filled d levels too high, so such a compound's gap is typically 0.8 to 1.5 eV too narrow, and can close."], "caution": "Some of these results are doubtful; see the notes after them.", "structure": {"cell": {"a": 6.999, "b": 8.876, "c": 5.589}, "sites": [["Ag", "2a", 0, 0, 0], ["Ag", "8f", 0.2524, 0.1676, 0.3994], ["As", "2b", 0.5, 0, 0.8868], ["O", "4c", 0.3073, 0, 0.0715], ["O", "4e", 0.5, 0.1576, 0.7152], ["F", "4d", 0, 0.1876, 0.6691]], "relaxed_in": "r²SCAN", "starting_structure": "a calculated one from the Alexandria database"}, "values": {"electronic_permittivity": 3.88, "refractive_index": 1.97, "principal_refractive_indices": [1.956, 1.97, 1.986], "birefringence": 0.029, "reflectance_below_the_gap": 0.107, "electronic_polarisability_Å3_per_formula_unit": 20.3, "electronic_permittivity_tensor": [[3.88, 0, 0], [0, 3.83, 0], [0, 0, 3.94]], "born_charges_e": [{"site": "Ag1", "mean": 1.27, "tensor": [[1.69, 0, 0], [0, 1.19, 0], [0, 0, 0.93]]}, {"site": "Ag2", "mean": 1.4, "tensor": [[1.5, -0.1, -0.1], [-0.09, 1.16, 0.09], [0, 0.12, 1.53]]}, {"site": "As", "mean": 3.53, "tensor": [[3.42, 0, 0], [0, 3.6, 0], [0, 0, 3.58]]}, {"site": "O1", "mean": -1.87, "tensor": [[-2.26, 0, 0.73], [0, -1.45, 0], [0.63, 0, -1.89]]}, {"site": "O2", "mean": -1.87, "tensor": [[-1.57, 0, 0], [0, -2.08, 0.35], [0, 0.45, -1.95]]}, {"site": "F", "mean": -1.46, "tensor": [[-1.72, 0, 0], [0, -1.19, -0.03], [0, 0.04, -1.47]]}]}, "ground_state": {"method": "r²SCAN", "program": "dft", "energy_above_hull_meV_per_atom": 24, "magnetic_order": "none"}, "notes_on_the_results": {"notes": ["Where the gap without exact exchange is narrow or closed, as it is here, HSE06's electronic permittivity can be far off."]}, "run_times": {"this_property": ["HSE06 single point (12 atoms, 48 k-points): 16 s on 16 vCPUs (Intel Xeon).", "HSE06 DFPT permittivity and Born charges with their ground state (12 atoms, 48 k-points): 17 min on 16 vCPUs (Intel Xeon).", "Together these used 4.7 vCPU-hours."]}}